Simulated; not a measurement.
{"formula": "Sr3LaNb3O12", "space_group": "R3", "property": "a calculation that gave no result", "of": {"calculation": "a switching path"}, "method": {"name": "a switching path, for the crystal as relaxed in r²SCAN", "program": "The DFT code for the ground state"}, "notes": ["The remaining notes are on the crystal's structure and ground state.", "In a wide-gap oxide of Ti, V, Nb, Ta, Mo or W, the gap in r²SCAN is typically 0 to 15% below the measured edge of absorption, by our tests."], "structure": {"cell": {"a": 5.673, "c": 27.304}, "sites": [["Sr", "3a", 0, 0, 0], ["Sr", "3a", 0, 0, 0.145], ["Sr", "3a", 0, 0, 0.4266], ["La", "3a", 0, 0, 0.5721], ["Nb", "3a", 0, 0, 0.287], ["Nb", "3a", 0, 0, 0.7101], ["Nb", "3a", 0, 0, 0.8619], ["O", "9b", 0.0002, 0.4361, 0.5783], ["O", "9b", 0.0019, 0.4358, 0.4064], ["O", "9b", 0.0042, 0.5666, 0.1663], ["O", "9b", 0.1161, 0.7796, 0.3236]], "relaxed_in": "r²SCAN", "starting_structure": "a calculated one from the Materials Project"}, "ground_state": {"method": "r²SCAN", "program": "dft", "energy_above_hull_meV_per_atom": 5, "magnetic_order": "none"}, "notes_on_the_results": {"notes": ["The polarisation would be the change from a reference, a non-polar structure halfway to the reversed crystal, and each one that DFT was given couldn't be relaxed, or changed too far as it relaxed. The search found only far references, which take a large shear, or a shift of over 1.2 Å for some atom or 0.56 Å as a root mean square. A real crystal may well not switch by so long a route. Of three far references that were found, DFT was given only the nearest two."]}, "run_times": {"this_calculation": ["The learned potential PET-OMat, screening of polarisation-switching paths (19 atoms, 3 paths): 31 s on 4 vCPUs (AMD EPYC).", "r²SCAN relaxation, 4 runs (19 atoms): from 8 s (36 k-points, 2 steps) to 38 s (32 k-points, 25 steps) on 16 vCPUs (AMD EPYC), summing to 85 s.", "r²SCAN single point, 2 runs (19 atoms, 140 k-points): 13 to 14 s each on 16 vCPUs (AMD EPYC).", "Together these used 32 vCPU-minutes."]}}